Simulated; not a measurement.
{"formula": "Si", "space_group": "Cmcm", "property": "point defect", "of": {"defect": "Ge on Si's site", "site": ["Si", "8f", 0, 0.2427, 0.0549]}, "method": {"name": "HSE06 supercell at one k-point, with the atoms held where r²SCAN left them after a search in PBEsol, and corrected for its size", "program": "VASP 6.6.1, with our DFT code for the band gap and the permittivities, and pydefect 0.10.1 for the correction", "known_error": "This sort of defect wasn't checked systematically, but donors' levels deeper than 0.1 eV were 0.3 eV from measured ones on average, and anion vacancies' 0.5 eV."}, "notes": ["VASP then ran HSE06 on one of the defect's structures and on the perfect cell, with the atoms held. Those are the states that were stable in r²SCAN or might become so, and the hybrid hasn't tested any other charge. The valence-band top is the perfect cell's highest level, moved by r²SCAN's step from its k-point to the true top, and the gap of 1.0 eV is HSE06's by our DFT code.", "Only the nearest neighbours are listed, so longer bonds may be left out."], "caution": "The crystal's structure or ground state is in some doubt; see the notes after the results.", "structure": {"cell": {"a": 3.83, "b": 10.719, "c": 12.685}, "sites": [["Si", "8f", 0, 0.0287, 0.0906], ["Si", "8f", 0, 0.2427, 0.0549], ["Si", "8f", 0, 0.4287, 0.1573]], "relaxed_in": "r²SCAN", "starting_structure": "a calculated one from the Materials Project"}, "values": {"host_band_gap_eV": 1.03, "stable_charges": [0], "transition_levels": []}, "ground_state": {"method": "r²SCAN", "program": "our DFT code", "energy_above_hull_meV_per_atom": 110, "magnetic_order": "none"}, "notes_on_the_results": {"notes": ["Charges from +2 to −2 were calculated, in a supercell of 60 atoms whose images lie 10.7 Å apart. There, at one mean-value k-point, away from Γ, VASP relaxed 15 defect structures with PBEsol, and then, with r²SCAN, the best at each charge that the defect held. A relaxation stops, often at its first step in the second functional, once it is predicted to gain under 4 meV more in the first or 8 meV in the second, and that gain is counted. One that runs out of steps may have up to 50 meV left. The size correction (after Kumagai and Oba) uses a static permittivity of 10.4 to 12.9 by axis. Of three sites it is on the one that is lowest at a charge of 0, by 0.00 and 0.02 eV in PBEsol. Its other charges were started only there, and on another site its levels may differ.", "The defect is neutral at every Fermi level, with no level found in the gap. No positive state was found to be stable in the gap. No negative state was found to be stable in the gap.", "Counting from the valence-band top, the study from r²SCAN's energies, in the same gap, has no level in the gap.", "At a charge of 0, it has 4 Si at 2.38 to 2.43 Å, where Si had 4 Si at 2.34 to 2.38 Å.", "The remaining notes are on the crystal's structure and ground state.", "Another structure of this formula, a measured one (COD 4104917) in space group Fd-3m, lies 110 meV per atom below the crystal.", "At its size, the gap in r²SCAN is typically 20 to 40% too narrow, by our tests, and can be under half the real one."]}, "run_times": {"this_property": ["Our DFT code, r²SCAN single point (12 atoms, 40 k-points): 6 s on 4 vCPUs (AMD EPYC).", "Our DFT code, HSE06 single point with band energies (12 atoms, 96 k-points, bands at 2 k-points): 2.2 min on 16 vCPUs (AMD EPYC).", "Our DFT code, r²SCAN single point with band energies (12 atoms, 96 k-points, bands at 4 k-points): 9 s on 4 vCPUs (AMD EPYC).", "Our DFT code, r²SCAN DFPT Γ-point phonons, permittivity and Born charges with their ground state (12 atoms, 180 k-points, 640-point k-mesh for the density and further k-points of its own for the field's response): 2.1 min on 16 vCPUs (AMD EPYC).", "pydefect, finite-size charge corrections, 12 runs: 2 s each on 4 vCPUs (Intel Xeon), summing to 24 s.", "Its runs, timed or not, include those on the perfect crystal, and the semilocal search for the defect's structures."]}}